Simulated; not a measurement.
{"material": "NiBi₂ with Cu on 3 of 8 Ni sites and Pb on 6 of 16 Bi sites", "family": "alloyed compounds of solder joints and wire bonds", "design": {"compound": "NiBi2", "pad_additive": "Cu", "pad_percent": 40, "solder_additive": "Pb", "solder_percent": 40}, "formula": "Ni5Cu3Bi10Pb6", "started_from": "a measured structure of the plain compound (Clarke et al., Chemistry of Materials, 2019; Crystallography Open Database 4003075)", "space_group_of_that_start": "C2/m", "method": "r²SCAN, at 0 K, with the cell and atoms relaxed and without spin–orbit coupling", "check_against_measurements": {"summary": "For plain compounds the change of volume passed its check against diffraction, where differences between two missed by 1.6 percentage points (root mean square, 106 crystals), or 2.1 for those of Fe and Co (19). So did an additive's effect on it in alloys without Fe or Co, missing by 0.8 in 10 series. The heat was compared with calorimetry on 52 crystals, and on 11 additions, whose effects it missed by 3.7 kJ for each mole of atoms, against a bar of 2.5, and the energy above rivals is unchecked.", "properties": {"change of volume": {"bar": "missed, with an error in an additive's effect of 1.01 percentage points in alloys with Fe or Co, the only ones that missed, against a bar of 1 and 1.7 for predicting no change", "least_change_taken_as_resolved": "2.2 percentage points"}, "heat of reaction": {"bar": "missed, with an error in a change of 11 kJ for each mole of atoms, against a bar of 8 and 27 for predicting no change", "least_change_taken_as_resolved": "11.1 kJ/mol of atoms"}}}, "warnings": "The compound is in the lowest of the ordered structures that were tried, which isn't always the one that is known, and it may form only when hot or under pressure. Most measured compounds of Cu, Ni, Fe and Co give out more heat than is calculated, so a positive heat needn't mean that one doesn't form. The rivals are the elements and a list of binary compounds, calculated in the same way, with no solid solutions or ternary compounds. Phonons aren't tested.", "volume_change_on_forming_from_the_solid_elements_percent": -8.69, "heat_of_formation_kJ_per_mole_of_atoms": 4.55, "energy_above_its_rivals_kJ_per_mole_of_atoms": 4.55, "rivals_lowest_mixture_by_shares_of_the_atoms": {"Ni": 0.208, "Cu": 0.125, "Bi": 0.417, "Pb": 0.25}, "largest_move_of_an_atom_on_relaxing_angstrom": 0.15, "largest_strain_of_the_cells_shape_percent": 0.6, "passes_the_test_of_stability": true, "test_of_stability": "On relaxing, no atom moves by over 0.6 Å and the cell's shape strains by at most 12%. The crystal also lies at most 5 kJ for each mole of atoms above its rivals, or, if the compound without additives already lies above its own rivals, at most 5 kJ more than that.", "volume_cubic_angstrom_per_atom": 24.441, "density_g_per_cm3": 10.806, "structure_before_relaxing": {"cell_angstrom": [[8.0361, 0.0, 0.0], [2.8537, 8.5335, 0.0], [1.9043, 3.6928, 8.6801]], "symbols": ["Cu", "Ni", "Pb", "Bi", "Bi", "Bi", "Ni", "Cu", "Bi", "Pb", "Pb", "Bi", "Ni", "Cu", "Pb", "Pb", "Bi", "Bi", "Ni", "Ni", "Pb", "Bi", "Bi", "Bi"], "fractional_positions": [[0.59755, 0.6156, 0.24925], [0.15245, 0.8844, 0.50075], [0.77948, 0.57965, 0.95948], [0.97052, 0.92035, 0.79052], [0.91195, 0.7086, 0.21385], [0.83805, 0.7914, 0.53615], [0.09755, 0.6156, 0.74925], [0.65245, 0.8844, 0.00075], [0.27947, 0.57965, 0.45948], [0.47053, 0.92035, 0.29053], [0.41195, 0.7086, 0.71385], [0.33805, 0.7914, 0.03615], [0.34755, 0.1156, 0.99925], [0.90245, 0.3844, 0.25075], [0.52948, 0.07965, 0.70948], [0.72053, 0.42035, 0.54053], [0.66195, 0.2086, 0.96385], [0.58805, 0.2914, 0.28615], [0.84755, 0.1156, 0.49925], [0.40245, 0.3844, 0.75075], [0.02948, 0.07965, 0.20948], [0.22053, 0.42035, 0.04053], [0.16195, 0.2086, 0.46385], [0.08805, 0.2914, 0.78615]]}, "structure_after_relaxing": {"cell_angstrom": [[7.9688, -0.015, 0.0139], [2.8138, 8.5154, -0.0238], [1.8965, 3.6544, 8.63]], "symbols": ["Cu", "Ni", "Pb", "Bi", "Bi", "Bi", "Ni", "Cu", "Bi", "Pb", "Pb", "Bi", "Ni", "Cu", "Pb", "Pb", "Bi", "Bi", "Ni", "Ni", "Pb", "Bi", "Bi", "Bi"], "fractional_positions": [[0.60307, 0.61305, 0.23507], [0.15032, 0.88042, 0.50647], [0.78016, 0.57744, 0.9463], [0.973, 0.91719, 0.78039], [0.91308, 0.70883, 0.21561], [0.84475, 0.79629, 0.53742], [0.094, 0.61359, 0.74468], [0.6521, 0.88791, 0.01395], [0.28321, 0.58109, 0.46815], [0.46203, 0.92787, 0.29721], [0.40827, 0.70874, 0.71294], [0.3359, 0.80541, 0.03718], [0.35194, 0.11569, 0.99233], [0.90056, 0.38869, 0.26288], [0.52545, 0.08252, 0.70255], [0.72004, 0.41489, 0.55473], [0.64764, 0.21692, 0.95681], [0.5959, 0.28625, 0.29483], [0.85064, 0.11321, 0.49212], [0.39863, 0.38763, 0.75392], [0.0304, 0.07229, 0.20728], [0.22034, 0.4199, 0.02916], [0.15942, 0.19136, 0.46701], [0.09911, 0.29282, 0.79102]]}, "additives_sites": "One ordered arrangement, the lowest that the learned potential PET-MAD found on relaxing candidates. It also gave the starting volume.", "run_times": ["search of arrangements with the learned potential PET-MAD (24 atoms): 138 s on 16 vCPUs (AMD EPYC).", "r²SCAN relaxation of the cell (24 atoms): 1,259 s on 16 vCPUs (AMD EPYC).", "r²SCAN relaxation of the cell (24 atoms): 1,873 s on 60 vCPUs (Intel Xeon).", "r²SCAN bands in the DFT code (24 atoms): 101 s on 60 vCPUs (Intel Xeon)."]}